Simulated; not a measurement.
{"formula": "BiNpCl2F6", "space_group": "Pmmn", "property": "a calculation that gave no result", "of": {"calculation": "a Mössbauer calculation", "settings": {"element": "Np"}}, "method": {"name": "a Mössbauer calculation, for the crystal as relaxed in r²SCAN+rVV10", "program": "dft"}, "notes": ["The remaining notes are on the crystal's structure and ground state.", "A partly filled 5f shell has several states in r²SCAN, and a calculation can end in one that is up to 0.1 eV per atom above the lowest, with another gap and another ranking of the magnetic orders.", "The ground state's moments on neptunium are the spins alone, without the orbital moments that spin–orbit coupling brings. The real moments on neptunium, and their order, may be quite different, or they may vanish.", "r²SCAN puts the filled 5f levels of neptunium too high and the empty ones too low, so the real gap may be much wider than r²SCAN's, as it was by 1.5 to 2 eV in our tests of three dioxides.", "With spin–orbit coupling a gap in r²SCAN+rVV10 is usually too narrow, so it needn't be nearer the real one than the gap without.", "r²SCAN+rVV10 can choose the wrong magnetic order, or give one to a crystal that really has none."], "caution": "The crystal's structure or ground state is in some doubt; see the notes after the results.", "structure": {"origin_choice": 2, "cell": {"a": 7.05, "b": 9.06, "c": 5.898}, "sites": [["Bi", "2a", 0.25, 0.25, 0.091], ["Np", "2b", 0.25, 0.75, 0.3096], ["Cl", "4e", 0.25, 0.0518, 0.8017], ["F", "4e", 0.25, 0.5257, 0.3088], ["F", "4f", 0.5621, 0.25, 0.976], ["F", "4f", 0.5413, 0.25, 0.4471]], "relaxed_in": "r²SCAN+rVV10", "starting_structure": "a calculated one from the Alexandria database"}, "ground_state": {"method": "r²SCAN+rVV10", "program": "dft", "energy_above_hull_meV_per_atom": 110, "magnetic_order": "antiferromagnetic", "kind_of_order_is_decided_in_this_method": false}, "notes_on_the_results": {"notes": ["The electrons settled in another state when they were calculated again.", "The remaining notes are on the crystal's structure and ground state.", "The magnetic order is undecided, since the lowest states are too close to rank with confidence.", "A distortion to a lower symmetry strains the crystal by up to 0.8% and shifts atoms by up to 0.05 Å, which is averaged out in the structure that is given."]}, "run_times": {"this_calculation": ["r²SCAN+rVV10 single point with electric field gradients, 2 runs (40 atoms, 48 k-points, spin-polarised, 800 eV cutoff): 16 to 29 min each on 16 vCPUs (Intel Xeon)."]}}